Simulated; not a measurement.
{"series": "Loss of NMe2 from Sn(NMe2)Z3 as a radical, in the gas", "what_changes": "the ligand Z, which stays", "about": "These values are gathered from the members' own records, and the series may have further members that aren't given here. A pair of members is compared in the methods that have both. The methods disagree on it if two put it in opposite orders, each by more than any stated margin, and it's otherwise too close to tell if one is within that margin. Signs are counted likewise. A percentage is null where the mean size is within the margin. Agreement between methods doesn't show that they're right.", "quantities": [{"quantity": "the reaction's enthalpy at 298 K, in kJ/mol", "methods_and_checks": ["Single points, in Gaussian bases, on PBE0-D3(BJ) structures, with shared vibrational and spin–orbit terms. CCSD(T) is in a triple-zeta basis, with MP2's correction to quadruple zeta. A member may never have been made. The check that follows covers only the members that are marked as within it. On 36 measured main-group bond enthalpies (nearly all to H, halogens or alkyls, and none of them to Ga or In), ωB97M-V is off by a mean of 10 kJ/mol (3.1%), and passes the marks that were set beforehand."], "members": [{"member": "SnH3(NMe2) (Z = H)", "ωB97M-V": 248.3, "PBE0-D3(BJ)": 236.8, "r²SCAN-D4": 222.8, "ωB97M(2)": 258.2, "CCSD(T)": 256.8}, {"member": "SnMe3(NMe2) (Z = Me)", "ωB97M-V": 264.8, "PBE0-D3(BJ)": 251.1, "r²SCAN-D4": 236.7, "ωB97M(2)": 274.0, "CCSD(T)": 273.9}, {"member": "SnCl3(NMe2) (Z = Cl)", "ωB97M-V": 243.0, "PBE0-D3(BJ)": 228.3, "r²SCAN-D4": 213.9, "ωB97M(2)": 256.8, "CCSD(T)": 256.0}, {"member": "Sn(NH2)3(NMe2) (Z = NH2, amido)", "ωB97M-V": 245.3, "PBE0-D3(BJ)": 227.1, "r²SCAN-D4": 205.9, "ωB97M(2)": 256.1, "CCSD(T)": 256.5}, {"member": "Sn(NMe2)4 (Z = NMe2, dimethylamido)", "ωB97M-V": 238.3, "PBE0-D3(BJ)": 210.8, "r²SCAN-D4": 179.6, "ωB97M(2)": 243.9, "CCSD(T)": 243.3}, {"member": "Sn(NMe2)(OH)3 (Z = OH, hydroxo)", "ωB97M-V": 245.3, "PBE0-D3(BJ)": 230.3, "r²SCAN-D4": 212.7, "ωB97M(2)": 256.4, "CCSD(T)": 260.0}, {"member": "Sn(NMe2)(OiPr)3 (Z = OiPr, isopropoxo)", "ωB97M-V": 248.1, "PBE0-D3(BJ)": 229.9, "r²SCAN-D4": 209.0, "ωB97M(2)": 256.6}], "agreement": {"margin": 4.0, "all methods": {"on_each_member's_sign": {"agree": 7, "disagree": 0}, "on_each_pair's_order": {"agree": 11, "disagree": 1, "too_close_to_tell": 9}}, "PBE0-D3(BJ) against ωB97M-V": {"on_each_member's_sign": {"agree": 7, "disagree": 0}, "on_each_pair's_order": {"agree": 12, "disagree": 0, "too_close_to_tell": 9}, "mean_difference": -17.0, "mean_absolute_difference_as_percent_of_the_mean_size": 6.9, "mean_absolute_difference_in_changes_between_members_as_percent_of_their_mean_size": 65.1}, "r²SCAN-D4 against ωB97M-V": {"on_each_member's_sign": {"agree": 7, "disagree": 0}, "on_each_pair's_order": {"agree": 12, "disagree": 1, "too_close_to_tell": 8}, "mean_difference": -36.1, "mean_absolute_difference_as_percent_of_the_mean_size": 14.6, "mean_absolute_difference_in_changes_between_members_as_percent_of_their_mean_size": 142.3}, "ωB97M(2) against ωB97M-V": {"on_each_member's_sign": {"agree": 7, "disagree": 0}, "on_each_pair's_order": {"agree": 11, "disagree": 0, "too_close_to_tell": 10}, "mean_difference": 9.84, "mean_absolute_difference_as_percent_of_the_mean_size": 4.0, "mean_absolute_difference_in_changes_between_members_as_percent_of_their_mean_size": 33.8}, "CCSD(T) against ωB97M-V": {"on_each_member's_sign": {"agree": 6, "disagree": 0}, "on_each_pair's_order": {"agree": 9, "disagree": 0, "too_close_to_tell": 6}, "mean_difference": 10.2, "mean_absolute_difference_as_percent_of_the_mean_size": 4.1, "mean_absolute_difference_in_changes_between_members_as_percent_of_their_mean_size": 43.2}}}, {"quantity": "the length of the bond that breaks, in Å", "methods_and_checks": ["Relaxed in PBE0-D3(BJ), in the DFT code. On 33 measured gas-phase bond lengths, PBE0-D3(BJ) is off by a mean of 0.009 Å (0.5%), and passes the marks that were set beforehand."], "members": [{"member": "SnH3(NMe2) (Z = H)", "PBE0-D3(BJ)": 2.032}, {"member": "SnMe3(NMe2) (Z = Me)", "PBE0-D3(BJ)": 2.046}, {"member": "SnCl3(NMe2) (Z = Cl)", "PBE0-D3(BJ)": 1.996}, {"member": "Sn(NH2)3(NMe2) (Z = NH2, amido)", "PBE0-D3(BJ)": 2.017}, {"member": "Sn(NMe2)4 (Z = NMe2, dimethylamido)", "PBE0-D3(BJ)": 2.023}, {"member": "Sn(NMe2)(OH)3 (Z = OH, hydroxo)", "PBE0-D3(BJ)": 1.993}, {"member": "Sn(NMe2)(OiPr)3 (Z = OiPr, isopropoxo)", "PBE0-D3(BJ)": 2.0}]}]}